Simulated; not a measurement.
{"formula": "Cs2CrNp2S6", "space_group": "C2/m", "property": "orbital make-up of the electronic states", "method": {"name": "r²SCAN+rVV10, with Löwdin's projections of the states", "program": "our DFT code", "known_error": "In our tests on 61 crystals, our DFT code and VASP agreed within 0.05 eV on a centre and 1 point on a share nine times in ten, but another choice of orbitals often changes a share by 10 to 60% of itself, and typically moves a centre by 0.1 eV, or by 0.3 for an early metal's d and 0.7 for a metal's p."}, "notes": ["Our DFT code projects the states on free atoms' orbitals, made orthogonal by Löwdin's method, and our own script averages over energy, so counts and shares are approximate.", "A shell's centre is the mean energy of the middle 80% of its filled states, over all its element's atoms, and its marks are the means around their 10% and 90% points. Its count includes its share of the bonds, so a formally empty shell has one too.", "Energies are from the valence-band top, and states are counted down to −12 eV, or −17 for Cs 5p, Cr 3d, Np 6d and S 3p. A shell may have gaps between its marks, so its centre is a mean and needn't be a level. Weight in a distant band can pull a mark far out, and the centre too.", "In reality the 5f states of Np are much changed by spin–orbit coupling and by correlation, which are left out, so their figures are only a rough guide.", "The shares of the highest filled and the lowest empty state are means over any states that are degenerate with them. Those within 0.3 eV can differ, since a flatter band nearby can outweigh that state.", "The rest of the states lies in shells that aren't named, such as most elements' outer s, or in no orbital, as between the atoms. Most metals' empty p shells aren't projected on, so their neighbours' counts and shares take in part of that weight.", "The empty d shell of Cs isn't projected on, so the other atoms' shares take in part of that weight.", "The d shell of Np is wide enough to take in part of the neighbours' states, so its weight in the filled states can be too high.", "These states are calculated without spin–orbit coupling, which would split Cs 5p.", "The remaining notes are on the crystal's structure and ground state.", "A partly filled 5f shell has several states in r²SCAN, and a calculation can end in one that is up to 0.1 eV per atom above the lowest, with another gap and another ranking of the magnetic orders.", "The ground state's moments on neptunium are the spins alone, without the orbital moments that spin–orbit coupling brings. The real moments on neptunium, and their order, may be quite different, or they may vanish.", "r²SCAN puts the filled 5f levels of neptunium too high and the empty ones too low, so the real gap may be much wider than r²SCAN's.", "r²SCAN+rVV10 can choose the wrong magnetic order, or give one to a crystal that really has none."], "caution": "The crystal's structure or ground state is in some doubt; see the notes after the results.", "structure": {"cell": {"a": 6.822, "b": 11.577, "c": 8.465, "beta": 105.89}, "sites": [["Cs", "4g", 0, 0.171, 0], ["Cr", "2c", 0, 0, 0.5], ["Np", "4h", 0, 0.3319, 0.5], ["S", "4i", 0.2437, 0, 0.3277], ["S", "8j", 0.216, 0.1527, 0.6747]], "relaxed_in": "r²SCAN+rVV10", "starting_structure": "a calculated one from the Alexandria database"}, "values": {"filled_shells": {"Cs 5p": {"electrons_per_atom": 6.0, "centre_eV": -9.4, "lower_mark_eV": -9.9, "upper_mark_eV": -9.0}, "Cr 3d": {"electrons_per_atom": 4.6, "centre_eV": -2.8, "lower_mark_eV": -4.8, "upper_mark_eV": -1.6}, "Np 6d": {"electrons_per_atom": 2.1, "centre_eV": null, "lower_mark_eV": null, "upper_mark_eV": -2.3}, "Np 5f": {"electrons_per_atom": 4.0, "centre_eV": -0.98, "lower_mark_eV": -2.5, "upper_mark_eV": -0.2}, "S 3p": {"electrons_per_atom": 4.7, "centre_eV": -3.06, "lower_mark_eV": -4.4, "upper_mark_eV": -1.9}}, "shares_within_0.3_eV_of_the_valence_band_top_percent": {"Np 5f": 84, "S 3p": 10, "Np 6d": 3, "Cr 3d": 2, "the rest": 2}, "shares_within_0.3_eV_of_the_conduction_band_bottom_percent": {"Np 5f": 66, "S 3p": 13, "Cr 3d": 9, "Np 6d": 8, "the rest": 4}, "shares_of_the_highest_filled_state_percent": {"Np 5f": 81, "S 3p": 15, "Np 6d": 2, "Cr 3d": 1, "the rest": 2}, "shares_of_the_lowest_empty_state_percent": {"Np 5f": 68, "Cr 3d": 10, "S 3p": 9, "Np 6d": 8, "the rest": 5}, "other_spins_edge_below_the_valence_band_top_eV": 1.71, "other_spins_edge_above_the_conduction_band_bottom_eV": 0.86, "top_and_bottom_have_opposite_spins": false}, "ground_state": {"method": "r²SCAN+rVV10", "program": "our DFT code", "energy_above_hull_meV_per_atom": null, "magnetic_order": "ferromagnetic", "kind_of_order_is_decided_in_this_method": false}, "notes_on_the_results": {"notes": ["Part of Np 6d lies far down, among the s bands, which pull its lower mark down to −12.9 eV, and can pull its centre too, which comes out at −5.09 eV, so neither is given as a value.", "The highest energy at which Cs 5p holds most of the states is −8.94 eV, and the next band begins 3.75 eV above that.", "The remaining notes are on the crystal's structure and ground state.", "The magnetic order is undecided, since the lowest states are too close to rank with confidence.", "An order of the f orbitals shifts atoms by up to 0.05 Å, which is averaged out in the structure that is given.", "The d and f electrons can settle in several states here, and a plain start needn't reach the lowest. So after a first relaxation and search of the magnetic orders, our DFT code searched for it, on coarse settings and with no symmetry imposed. The r²SCAN+rVV10 structure and order were then found again, starting from that search's orbitals, which may have less symmetry than the structure that is given. A lower state may still exist, as in a larger cell. The crystal isn't compared with competing phases, since their orbitals weren't searched in that way. The ground state wasn't run with spin–orbit coupling, since such a run can't be started from chosen orbitals here."]}, "run_times": {"this_property": ["Our DFT code, r²SCAN+rVV10 single point with density of states (11 atoms, 100 k-points, 700-point k-mesh for the density of states, spin-polarised): 5.6 min on 16 vCPUs (Intel Xeon)."]}}